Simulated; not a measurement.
{"formula": "PdAu2Bi", "space_group": "F-43m", "property": "plasma frequency and Fermi velocity", "method": {"name": "r²SCAN", "program": "The DFT code and BoltzTraP2 26.3.1", "known_error": "In our tests on 28 metals, its plasma frequencies missed the measured ones by 13% in the median and were mostly too high, most of all in the magnets Fe and FeSn, at 1.7 and 2.6 times the measured."}, "notes": ["BoltzTraP2 interpolated the bands from 220 irreducible k-points. The sums over the Fermi surface are at 300 K, without spin–orbit coupling. The plasma frequency is Drude's, unscreened. All electrons are taken to have one mean free path λ, which isn't calculated. Correlations that make electrons heavier are left out."], "values": {"plasma_frequency_eV": 6.01, "rms_fermi_velocity_1e5_m_per_s": 10.3, "resistivity_times_mean_free_path_1e-16_ohm_m2": 14.8}, "structure": {"cell": {"a": 6.766}, "sites": [["Pd", "4a", 0, 0, 0], ["Au", "4b", 0.5, 0.5, 0.5], ["Au", "4c", 0.25, 0.25, 0.25], ["Bi", "4d", 0.75, 0.75, 0.75]], "relaxed_in": "r²SCAN", "starting_structure": "a calculated one from the Open Quantum Materials Database"}, "ground_state": {"method": "r²SCAN", "program": "dft", "energy_above_hull_meV_per_atom": 122, "magnetic_order": "none"}, "notes_on_the_results": {"notes": ["On their own k-mesh, these sums have 0.25 states per eV and atom at the Fermi level."]}, "run_times": {"this_property": ["r²SCAN single point with band energies, 5 runs (4 atoms, 8×8×8 k-mesh): from 14 s (bands at 45 k-points) to 46 s (bands at 320 k-points) on 4 vCPUs (Intel Xeon), summing to 2.4 min.", "BoltzTraP2, band interpolation and Boltzmann transport, 3 runs (4 atoms, 3 bands): from 6 s (220 irreducible k-points) to 11 s (104 irreducible k-points) on 4 vCPUs (AMD EPYC), summing to 25 s.", "Together these used 11 vCPU-minutes."]}}